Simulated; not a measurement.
{"property": "the formation energy of a kink in a step, from a kinked vicinal face", "crystal": "fcc Cu", "terrace": "(111)", "step": "the A step (close-packed, with a square microfacet)", "kinked_faces": "(9 7 13)", "series": ["Kinks in the A step (close-packed, with a square microfacet) on Cu(111), by the kinks' spacing", "Kinks every 2.5 periods in the A step (close-packed, with a square microfacet) between the (111) terraces of fcc crystals, by the crystal"], "method": "Plane-wave PAW DFT in VASP 6.6.1, in r²SCAN+rVV10, PBEsol, RPBE and LDA, with the dataset Cu (made for PBE), a cutoff of 400 eV and 0.3 eV of first-order Methfessel–Paxton smearing, from which the energies are extrapolated to none. In rVV10, b is 11.95. PBEsol relaxed the atoms, keeping their symmetry, until no force passed 0.009 eV/Å, with rough real-space projectors and at least 14 k-points in the whole zone. Each method's energy is a single point on that structure, stretched to the method's own bulk lattice, on at least 132 k-points in PBEsol and as dense a mesh in the others. Each slab's energy includes a small correction for the truncation of its Ewald sum. The runs have no spin. There is no spin–orbit, zero-point or thermal term. No reconstruction was tried, though some real faces and edges have one.", "definitions": "At a kink a step moves sideways by one row of atoms. Its energy is that of a vicinal face with regularly kinked steps, less that of its terraces, from flat slabs, and less that of the same length of straight step, from a vicinal face with nearly the same terraces' width and thickness. It includes the kinks' interaction at this spacing. The distance between thermal kinks is an estimate for independent single kinks with no vibrational entropy: a × (1 + exp(ε/kT)/2), where a is the spacing of the edge's atoms and ε is the kink's energy. Each slab was cut from the bulk crystal with a centre of inversion, so that its two faces are alike, and no atom is held. Lengths are in Å, and atoms are listed from the outermost in. Neighbours are those within 3.03 Å as cut. An atom's move and the mean change in its distances to them are from the slab as cut. Its d centre is the mean energy of its filled d states, relative to the Fermi level.", "kink_energy_meV": {"r²SCAN+rVV10": 142, "PBEsol": 146, "RPBE": 114, "LDA": 159}, "changes_in_PBEsol's_kink_energy_in_numerical_checks": {"slabs about 12.5 Å thick in place of 18": "-4 meV (3%)", "a k-mesh about 1.25 times as coarse each way": "+5 meV (3%)"}, "mean_distance_between_thermal_kinks_nm": {"25 °C": {"r²SCAN+rVV10": 33.0, "PBEsol": 38.0, "RPBE": 11.0, "LDA": 62.0}, "200 °C": {"r²SCAN+rVV10": 4.4, "PBEsol": 4.8, "RPBE": 2.3, "LDA": 6.5}, "400 °C": {"r²SCAN+rVV10": 1.7, "PBEsol": 1.8, "RPBE": 1.2, "LDA": 2.2}}, "straight_step's_energy_at_this_thickness_meV_per_period": {"r²SCAN+rVV10": 331, "PBEsol": 317, "RPBE": 236, "LDA": 338}, "in_PBEsol": {"kinked_slabs": [{"kinks'_spacing_ang": 6.3, "terraces'_mean_width_ang": 8.5, "missing_neighbours_per_kink_beyond_the_straight_step's": 1.0, "fall_in_the_kink's_energy_by_relaxation_meV": 11, "face": "(9 7 13)", "atoms": {"Cu": 84}, "thickness_in_the_terrace's_layers": 8.7, "cell_ang": [[6.678, 0.0, 0.0], [1.431, 8.248, 0.0], [0.0, 0.0, 29.1]], "upper_face's_atoms_that_lack_neighbours": ["Cu at 2.16 0.13 22.97; 6 neighbours; moved by +0.01 -0.07 -0.14; bonds -2.8%; d centre -2.34 eV", "Cu at 5.95 7.59 22.79; 7 neighbours; moved by -0.02 -0.06 -0.12; bonds -2.0%; d centre -2.42 eV", "Cu at 1.66 6.84 22.63; 8 neighbours; moved by -0.01 -0.02 -0.07; bonds -1.1%; d centre -2.51 eV", "Cu at 4.05 6.03 22.47; 9 neighbours; moved by -0.01 -0.02 -0.03; bonds -0.8%; d centre -2.60 eV", "Cu at 6.45 5.25 22.27; 9 neighbours; moved by +0.01 -0.01 -0.02; bonds -0.7%; d centre -2.60 eV", "Cu at 2.15 4.46 22.07; 9 neighbours; moved by +0.01 +0.01 -0.01; bonds -0.7%; d centre -2.59 eV", "Cu at 4.54 3.67 21.88; 9 neighbours; moved by +0.01 +0.02 +0.00; bonds -0.7%; d centre -2.59 eV", "Cu at 6.92 2.87 21.70; 9 neighbours; moved by +0.01 +0.02 +0.03; bonds -0.4%; d centre -2.57 eV", "Cu at 2.62 2.08 21.52; 10 neighbours; moved by +0.00 +0.03 +0.05; bonds -0.1%; d centre -2.68 eV", "Cu at 5.00 1.29 21.32; 10 neighbours; moved by -0.01 +0.03 +0.06; bonds +0.0%; d centre -2.67 eV", "Cu at 0.68 0.51 21.10; 11 neighbours; moved by -0.04 +0.05 +0.05; bonds -0.2%; d centre -2.81 eV"]}], "straight_slab": {"terraces'_width_ang": 8.0, "face": "(335)", "atoms": {"Cu": 32}, "thickness_in_the_terrace's_layers": 8.7, "cell_ang": [[2.524, 0.0, 0.0], [1.262, 8.276, 0.0], [0.0, 0.0, 28.9]], "upper_face's_atoms_that_lack_neighbours": ["Cu at 1.89 7.92 22.77; 7 neighbours; moved by +0.00 -0.06 -0.12; bonds -1.9%; d centre -2.42 eV", "Cu at 3.16 5.85 22.31; 9 neighbours; moved by +0.00 -0.02 -0.04; bonds -0.8%; d centre -2.61 eV", "Cu at 1.89 3.77 21.79; 9 neighbours; moved by +0.00 +0.01 -0.01; bonds -0.8%; d centre -2.59 eV", "Cu at 0.63 1.66 21.31; 10 neighbours; moved by +0.00 +0.03 +0.06; bonds +0.1%; d centre -2.67 eV"]}}, "bulk_lattices_ang": {"r²SCAN+rVV10": {"a": 3.571}, "PBEsol": {"a": 3.57}, "RPBE": {"a": 3.677}, "LDA": {"a": 3.528}}, "run_times": ["r²SCAN+rVV10 fit of a bulk lattice, in VASP (1 atoms): 269 s on 16 vCPUs (AMD EPYC).", "PBEsol fit of a bulk lattice, in VASP (1 atoms): 50 s on 16 vCPUs (AMD EPYC).", "RPBE fit of a bulk lattice, in VASP (1 atoms): 55 s on 16 vCPUs (AMD EPYC).", "LDA fit of a bulk lattice, in VASP (1 atoms): 34 s on 16 vCPUs (AMD EPYC).", "PBEsol relaxation of a slab, in VASP, 3 runs (32 to 84 atoms): 290 to 1,585 s each on 32 vCPUs (AMD EPYC, Intel Xeon).", "r²SCAN+rVV10 single point of a slab, in VASP, 2 runs (32 to 84 atoms): 3,211 to 15,853 s each on 32 vCPUs (AMD EPYC, Intel Xeon).", "PBEsol relaxation of a slab, in VASP, 11 runs (4 to 22 atoms): 52 to 873 s each on 16 vCPUs (AMD EPYC, Intel Xeon).", "r²SCAN+rVV10 single point of a slab, in VASP, 10 runs (4 to 13 atoms): 138 to 661 s each on 16 vCPUs (AMD EPYC, Intel Xeon).", "PBEsol single point of a slab, in VASP, 5 runs (32 to 84 atoms): 774 to 8,580 s each on 32 vCPUs (AMD EPYC, Intel Xeon).", "PBEsol single point of a slab, in VASP, 11 runs (4 to 22 atoms): 44 to 1,165 s each on 16 vCPUs (AMD EPYC, Intel Xeon).", "RPBE single point of a slab, in VASP, 2 runs (32 to 84 atoms): 946 to 9,369 s each on 32 vCPUs (AMD EPYC).", "RPBE single point of a slab, in VASP, 10 runs (4 to 13 atoms): 45 to 413 s each on 16 vCPUs (AMD EPYC, Intel Xeon).", "LDA single point of a slab, in VASP, 2 runs (32 to 84 atoms): 1,561 to 12,009 s each on 32 vCPUs (AMD EPYC).", "LDA single point of a slab, in VASP, 10 runs (4 to 13 atoms): 38 to 323 s each on 16 vCPUs (AMD EPYC, Intel Xeon)."]}